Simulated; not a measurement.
{"film": "borosilicate glass with four B to 15 Si", "guest": "Cs", "charge": "+1", "method": "Plane-wave PAW DFT in our DFT code, at Γ, in fixed periodic cells with one added atom of the guest. Many starts were proposed by a learned potential, and r²SCAN found every structure here, with a cutoff of 330 eV, coarse grids and a held total spin. Energies are single points at those structures, with a free spin and the program's search for lower electronic states, in r²SCAN, r²SCAN+rVV10 and PBEsol at 570 eV, and in HSE06 and DD-PBE0 at 510 eV. (The cutoffs are smooth, and the program's warnings quote their upper ends, 10% higher.) Another method may prefer another site, spin or path than r²SCAN's. DD-PBE0 is PBE0 with 1/ε∞ of exact exchange, here 0.47. A full shell with a wide gap was tested for a magnetic state only in r²SCAN. There is no spin–orbit coupling, and no thermal or zero-point term. A cell's highest filled and lowest empty Kohn–Sham levels are given where they lie at the guest, shifted for its images, which can put them outside the gap.", "cells": "The film is modelled by 5 periodic cells, with no surface, which were chosen from 12 for a low energy and a wide gap. Each was built from chosen groups, with no dangling bond, by Wooten, Winer and Weaire's bond switching on our own rough springs, at a chosen 2.12 g/cm³, so its chemistry is assumed, and a deposited film has more defects. The learned potential PET-MAD-S 1.6 then relaxed each, with or without a brief anneal, and kept whichever of 40 or more local disturbances lowered it, and r²SCAN+rVV10 relaxed it to zero stress. This record uses 2 of them.", "check_against_measurements": "This film and charge haven't been checked. In the method's main check, which it missed, singly charged ions' barriers in SiO₂ and As₂Se₃ were about a quarter too low. Six looser comparisons were from 56% too low to 31% too high, and four disputed or doubtful measurements were missed by factors of 2 to 9.", "known_errors": "Cells' barriers scatter by a median 21% of their mean. A missed chain leaves a barrier too high, and a missed site too low. Searched twice as hard from another seed, 11 barriers under 2.8 eV moved by a mean of 7% (37% at worst). Higher ones are usually too high: 11 moved by a mean of 12% (39% at worst), mostly downwards. The RPA, at r²SCAN's structures, differed from 113 full shells' barriers by a mean of 4%, and VASP's r²SCAN from 14 barriers by 1%. In cells four times as large, 9 barriers at charge +1 moved by a mean of 1.4%, and 3 other saddles weren't found again. Real films have rarer and deeper traps, and other defects, than a few small cells do.", "film_alone": {"atoms_in_a_cell": {"Si": 30, "B": 8, "O": 72}, "density_g_per_cm3": 2.11, "r²SCAN_permittivity_at_Γ_as_a_median_of_three_cells": {"static": 3.62, "optical": 2.11}, "gap_at_Γ_eV": {"r²SCAN": 6.36, "r²SCAN+rVV10": 6.22, "PBEsol": 5.68, "HSE06": 7.48, "DD-PBE0": 10.54}}, "definitions": "A cell's barrier is the highest top on the lowest chain of hops found that takes the guest from its lowest site to a site at least 10 Å away, and counts from the lowest site. The search, in r²SCAN, pulled the guest from the low sites in many directions, ran elastic bands between some of them, converged the saddles that mattered, and relaxed to both sides of each. The other methods were run only at the first site and r²SCAN's one or two highest tops, so they can miss their own highest. It's that atom's own barrier, with no field and no other defect. The charge is the whole cell's, and the barrier has no correction for its images. The film's strain energy is that of its atoms as they stand, with the guest taken away, over the untouched film. Its lasting change compares the last site with the first, each emptied and relaxed. Two of the film's atoms count as bonded up to 0.33 Å over their covalent radii's sum, unless both are Si, Ge, B or P and they share two or more N, O or C neighbours. A bond is listed as broken or made only if their distance also changes by over 0.5 Å, and a metal's contacts with metals, Si or Ge aren't listed.", "this_charge's_mean_energy_over_the_stablest_at_mid-gap_eV": {"r²SCAN": 0.0, "HSE06": 0.0}, "mean_barrier_eV": {"r²SCAN+rVV10": 1.87, "PBEsol": 1.65, "HSE06": 1.95, "DD-PBE0": 1.93}, "methods_spread_percent_of_r²SCAN's": 16, "methods_agree_on_the_cells'_order": true, "rates": {"about": "log₁₀ of the rate a second of such a move, from each method's mean barrier, with an assumed prefactor of 10¹³ a second, no field, and the film and the charge unchanged. An error of 0.2 eV is 1.5 powers of ten at 400 °C.", "100 °C": {"r²SCAN": -12.8, "r²SCAN+rVV10": -12.3, "PBEsol": -9.3, "HSE06": -13.3, "DD-PBE0": -13.1, "r²SCAN's_slowest_and_fastest_cells": [-19.7, -5.8]}, "400 °C": {"r²SCAN": -1.3, "r²SCAN+rVV10": -1.0, "PBEsol": 0.6, "HSE06": -1.6, "DD-PBE0": -1.4, "r²SCAN's_slowest_and_fastest_cells": [-5.1, 2.6]}}, "by_cell": {"cell 1": {"search": "131 pulls and 4 bands met 9 sites and 4 converged saddles, in 4,690 force calls, of which the last 3,788 gained little or nothing.", "barrier_eV": {"r²SCAN": 1.39, "r²SCAN+rVV10": 1.35, "PBEsol": 1.23, "HSE06": 1.45, "DD-PBE0": 1.31}, "r²SCAN": {"lowest_site": {"film's_bonds_changed": "none", "neighbours_Å": "O 3.27, O 3.28, O 3.33, O 3.40, O 3.48, O 3.62, O 3.65", "guest's_Bader_charge_e": 0.94, "cell's_moment_μB": 0, "film's_strain_energy_eV": 0.18}, "highest_top": {"distance_from_the_lowest_site_Å": 12.1, "film's_bonds_changed_since_then": "none", "neighbours_Å": "O 2.85, O 2.89, O 2.91, O 2.95, B 2.98, O 3.13, O 3.33", "guest's_Bader_charge_e": 0.92, "cell's_moment_μB": 0, "film's_strain_energy_eV": 0.76, "atoms_within_3.6_Å_of_the_guest_xyz": "O -0.76 0.62 -2.68; O 0.42 2.52 -1.35; O -0.95 -1.95 1.94; O 1.22 -1.10 2.45; B 0.41 -2.13 2.04; O 0.59 1.52 2.68; O 0.22 -1.87 -2.75; Si -0.78 2.23 -2.37; O 2.61 2.06 -0.67; B 1.57 2.95 -0.77"}, "hops": [{"top_eV": 0.29, "neighbours_at_the_top_Å": "O 2.92, O 3.02, O 3.11, O 3.13, O 3.27, O 3.40, O 3.50", "next_site_eV": 0.12, "neighbours_there_Å": "O 3.02, O 3.16, O 3.18, O 3.27, O 3.28, O 3.32, O 3.32, O 3.42, O 3.53", "guest_moves_Å": 5.4, "film's_largest_move_Å": 0.1, "lesser_sites_passed": 1}, {"top_eV": 0.63, "neighbours_at_the_top_Å": "O 2.76, O 2.99, O 3.14, O 3.18, O 3.19, O 3.27, O 3.34", "next_site_eV": 0.22, "neighbours_there_Å": "O 3.08, O 3.14, O 3.21, O 3.25, O 3.31, O 3.33, O 3.40, O 3.43, O 3.62", "guest_moves_Å": 5.4, "film's_largest_move_Å": 0.2}, {"top_eV": 1.39, "neighbours_at_the_top_Å": "O 2.85, O 2.89, O 2.91, O 2.95, B 2.98, O 3.13, O 3.33", "next_site_eV": 0.3, "neighbours_there_Å": "O 2.83, O 3.03, O 3.07, O 3.09, O 3.13, O 3.28, O 3.28, O 3.50, O 3.58", "guest_moves_Å": 4.9, "film's_largest_move_Å": 0.2}], "film's_bonds_changed_at_the_end": "none", "lasting_change_in_the_film_eV": 0.0}}, "cell 2": {"search": "95 pulls and 0 bands met 15 sites and 6 converged saddles, in 5,621 force calls, of which the last 3,873 gained little or nothing.", "barrier_eV": {"r²SCAN+rVV10": 2.39, "PBEsol": 2.07, "HSE06": 2.44, "DD-PBE0": 2.56}, "r²SCAN": {"lowest_site": {"film's_bonds_changed": "none", "neighbours_Å": "O 3.11, O 3.15, O 3.18, O 3.19, O 3.32, O 3.44, O 3.46, O 3.50, O 3.66", "guest's_Bader_charge_e": 0.93, "cell's_moment_μB": 0, "film's_strain_energy_eV": 0.2}, "highest_top": {"distance_from_the_lowest_site_Å": 6.2, "film's_bonds_changed_since_then": "none", "neighbours_Å": "O 2.66, O 2.79, O 2.79, O 2.92, O 2.94, O 3.05, O 3.13, O 3.56, B 3.56", "guest's_Bader_charge_e": 0.88, "cell's_moment_μB": 0, "film's_strain_energy_eV": 1.03}, "hops": [{"neighbours_at_the_top_Å": "O 2.66, O 2.79, O 2.79, O 2.92, O 2.94, O 3.05, O 3.13, O 3.56, B 3.56", "next_site_eV": 1.44, "neighbours_there_Å": "O 2.88, O 2.89, O 2.97, O 2.98, O 2.99, O 3.01, O 3.04, O 3.04, O 3.25, O 3.28", "guest_moves_Å": 7.5, "film's_largest_move_Å": 0.6, "lesser_sites_passed": 1}, {"top_eV": 1.7, "neighbours_at_the_top_Å": "O 2.85, O 2.85, O 2.87, O 2.88, O 2.89, O 2.91, O 3.01, O 3.21, O 3.43", "next_site_eV": 0.27, "neighbours_there_Å": "O 3.25, O 3.36, O 3.47, O 3.58, O 3.59", "guest_moves_Å": 4.7, "film's_largest_move_Å": 0.6, "lesser_sites_passed": 1}, {"top_eV": 0.65, "neighbours_at_the_top_Å": "O 2.88, O 2.95, O 2.98, O 3.13, O 3.27", "next_site_eV": 0.38, "neighbours_there_Å": "O 3.00, O 3.01, O 3.05, O 3.06, O 3.10, O 3.63", "guest_moves_Å": 3.6, "film's_largest_move_Å": 0.3}, {"top_eV": 0.71, "neighbours_at_the_top_Å": "O 2.90, O 2.94, O 2.96, O 3.02, O 3.13, O 3.17, O 3.21, O 3.27", "next_site_eV": 0.24, "neighbours_there_Å": "O 2.98, O 2.99, O 3.02, O 3.08, O 3.22, O 3.22, O 3.27, O 3.34, O 3.42", "guest_moves_Å": 3.7, "film's_largest_move_Å": 0.4}], "film's_bonds_changed_at_the_end": "none", "lasting_change_in_the_film_eV": 0.0}}}, "doubts": ["Some of these results are doubtful; see the notes after them."], "notes_on_the_results": {"doubts": ["In cell 1 a clearly lower chain goes 9.5 Å, so the barrier depends much on the distance that is asked."]}, "run_times": ["further relaxations at one charge, in r²SCAN at the searches' cutoff, in our DFT code, 2 runs (111 atoms): 59 to 77 s each on one H100.", "a stretch of the search for hops, in r²SCAN at the searches' cutoff, in our DFT code, 2 runs (111 atoms): 526 to 531 s each on one H100.", "single points in r²SCAN, with the search for lower states, in our DFT code, 5 runs (110 to 111 atoms): 117 to 407 s each on 8 vCPUs (AMD EPYC 9755).", "single points in r²SCAN, then r²SCAN+rVV10, then PBEsol, with the search for lower states, in our DFT code, 4 runs (111 atoms): 93 to 119 s each on 8 vCPUs (AMD EPYC 9755).", "single points in HSE06, then DD-PBE0, with the search for lower states, in our DFT code, 4 runs (111 atoms): 17 to 23 s each on one H100.", "relaxations of the film with the guest taken out, in r²SCAN at the searches' cutoff, in our DFT code, 2 runs (110 atoms): 350 to 419 s each on 4 vCPUs (AMD EPYC 9755)."]}